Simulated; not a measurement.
{"property": "XPS core-level shifts at a defect", "host": "wurtzite GaN", "formula": "GaN", "space_group": "P6_3mc", "defect": "Cd on a site of Ga next to an interstitial Be", "symbol": "Cd_Ga–Be_i(+1)", "charge": 1, "series": ["Core-level shifts of Cd in wurtzite GaN", "Core-level shifts of Be in wurtzite GaN", "Core-level shifts of the host's atoms around a guest on a site of Ga next to an interstitial Be in wurtzite GaN"], "method": "Every value is calculated by DFT, and not measured, in the plane-wave PAW program VASP 6.6.1. The cell has 156 sites, on a lattice from r²SCAN in our DFT code, with one mean-value k-point, a cutoff of 410 eV, a finer grid for the density than usual and the PAW files Be_GW, Cd, Ga_d_GW and N. The start is the lowest state of this charge in an earlier search of many sites, shapes and spins, in r²SCAN and HSE06. Its relaxation is in the meta-GGA r²SCAN, as a closed shell. That state's bonds, charges and core levels are used to choose at most three atoms, within 5.5 Å of the defect. On that structure, r²SCAN, the screened hybrid HSE06 and the GGA PBEsol give each one's binding energy as the difference of two total energies (ΔSCF), without and with a whole core hole. Its electron leaves the cell, the valence electrons relax, and the atoms and the other core electrons are held. The hole has no spin, and there is no spin–orbit coupling. Such an energy holds a constant of the PAW file, so only its shift is given, from a reference in the same supercell. Our own code aligns each cell with the perfect one by its far atoms' core levels, and takes out the potential of a charged defect's images, as Kumagai and Oba's point charges (Phys. Rev. B 89, 195205) in the crystal's calculated static permittivity. Bader charges are from critic2, with the smooth valence density summed in the whole density's basins, so they can differ from all-electron ones. The warm-ups start from neutral atoms' density, which in a charged cell draws a harmless warning from VASP's mixer (BRMIX).", "definitions": "A positive shift is to a higher binding energy. It's that between two peaks of one sample, with one Fermi level, in the limit of few defects. A defect that moves the Fermi level also moves all the peaks together, which isn't counted. A charged defect's own potential is counted, with no screening by free carriers or by a nearby defect of the other sign. The initial-state part is from the Kohn–Sham core level in the ground state, and the screening part is the rest, which is negative where the electrons screen the hole better than at the reference. The final state is the one that an SCF with a closed shell reached, and there are no satellites, widths or intensities. Few atoms lie beside a dilute defect, so a shift doesn't show that its peak could be seen. A small v is a vacancy.", "lab_check": "This method missed its lab check, whose mark was a mean miss of 25%. On 36 shifts of a host's atom with one or two known bonds changed, r²SCAN's mean miss was 0.63 eV, or 56% of the measured shifts' mean size (59% in HSE06 and 52% in PBEsol). Of the 34 that were measured at 0.3 eV or more, it gave 33 the right sign and 1 almost no shift, but it gave the smaller shift of Si–H in silicon the wrong sign. All are lines of O, C, Si, Ge or As, so no metal's line was checked, and none was measured at a lone defect in a bulk crystal. They are of the same bond at a surface, at an interface or in a film, where its strain, screening and charge differ. Our shift was too large in 13 of the 14 where our defect was charged (mostly O–H), and too small in 15 of the 22 where it was neutral. On 6 shifts between two forms of a guest, mostly in heavily doped or implanted samples, r²SCAN's mean miss was 2.55 eV (89%), with every sign right. Most of that miss is from two shifts in SiO₂ between forms of opposite charge, which it made about 2.5 times too large.", "known_error": "In our tests in r²SCAN, a cell about twice as large moved 35 shifts at 16 charged defects by a mean 0.02 eV (1.5% of their mean size) and at most 0.08, and 12 shifts at 6 neutral ones by a mean 0.04 eV (6%) and at most 0.15, at a deep defect in silicon. A cutoff of 600 eV with harder PAW files for the light elements moved 20 shifts by a mean 0.01 eV (0.7%). Like atoms' core levels in the perfect cells differ by up to 0.04 eV, and mostly by under 0.01, so a shift of under 0.1 eV means little. Searching 61 defects again, with three times the random moves, found a lower state at 7 of their 183 stable charges (4%).", "notes": ["For Be 1s, r²SCAN's initial-state shifts are rough, and so are its screening parts. The whole shifts aren't affected."], "lines": [{"line": "Cd 3d", "atom": "Cd1", "which": "the defect's own Cd", "neighbours_in_r²SCAN": "4 N at 2.17 to 2.30 Å", "Bader_charge_in_r²SCAN_e": 1.01, "against": "the line of Cd_Ga(-1) in the same crystal", "shift_eV": {"r²SCAN": 1.05, "HSE06": 1.07, "PBEsol": 1.02}, "agreement_between_methods": "The three methods agree on the sign. They span 0.05 eV, or 5% of their mean size.", "parts_in_r²SCAN_eV": {"initial_state": 1.02, "screening": 0.03}, "alignment_and_images_included_in_r²SCAN_eV": 0.69, "reference_sites_in_r²SCAN": [{"neighbours": "4 N at 2.18 Å", "Bader_charge_e": 0.98}]}, {"line": "Be 1s", "atom": "Be2", "which": "the defect's own Be", "neighbours_in_r²SCAN": "3 N at 1.60 to 1.67 Å and 5 Ga at 2.22 to 2.55 Å", "Bader_charge_in_r²SCAN_e": 1.67, "against": "the line of Be_Ga(-1) in the same crystal", "shift_eV": {"r²SCAN": 1.96, "HSE06": 2.04, "PBEsol": 1.89}, "agreement_between_methods": "The three methods agree on the sign. They span 0.15 eV, or 8% of their mean size.", "alignment_and_images_included_in_r²SCAN_eV": 0.74, "reference_sites_in_r²SCAN": [{"neighbours": "4 N at 1.82 to 1.83 Å", "Bader_charge_e": 1.71}]}, {"line": "N 1s", "atom": "N3", "which": "the N whose bonds the defect changes most, or one of several such, which is on or near a site of its own, 1.6 Å from the nearest part of the defect", "neighbours_in_r²SCAN": "1 Be at 1.60 Å, 3 Ga at 1.98 Å and 1 Cd at 2.30 Å", "Bader_charge_in_r²SCAN_e": -1.84, "against": "the line of N in the perfect crystal", "shift_eV": {"r²SCAN": 0.6, "HSE06": 0.64, "PBEsol": 0.57}, "agreement_between_methods": "The three methods agree on the sign. They span 0.07 eV, or 12% of their mean size.", "parts_in_r²SCAN_eV": {"initial_state": 0.55, "screening": 0.05}, "alignment_and_images_included_in_r²SCAN_eV": 0.35, "reference_sites_in_r²SCAN": [{"neighbours": "4 Ga at 1.95 Å", "Bader_charge_e": -1.61}]}], "structure_in_r²SCAN": {"shape": "One Cd lies on a 4-fold site of Ga, with 4 N at 2.17 to 2.30 Å. One Be lies between the sites, with 3 N at 1.60 to 1.67 Å and 5 Ga at 2.22 to 2.55 Å. Those two atoms are 3.88 Å apart.", "largest_force_eV_per_Å": 0.03, "triplet_above_the_closed_shell_at_this_structure_and_k_point_eV": 3.01, "nearest_and_most_shifted_atoms": {"columns": "atom, x, y and z (Å from the defect's middle), Bader charge (e), and initial-state shift (eV; Be 1s, Cd 3d, Ga 2p and N 1s) from its own site in the perfect crystal, or for one of the defect's own atoms from its reference", "rows": ["Cd1 -1.635 0.946 0.450 +1.01 +1.02", "N3 0.253 -0.148 -0.281 -1.84 +0.55", "N4 3.038 -0.069 -0.195 -1.84 +1.03", "N5 1.576 -2.598 -0.195 -1.84 +1.02", "N6 -1.647 2.995 -0.253 -1.58 -0.29", "N7 -3.414 -0.076 -0.250 -1.58 -0.28", "N8 -1.647 0.943 2.621 -1.58 -0.22", "Ga9 3.324 -1.923 0.606 +1.57 +1.08", "Ga10 1.526 1.106 0.564 +1.59 +0.94", "Ga11 -0.199 -1.880 0.560 +1.59 +0.93", "Ga12 3.152 0.053 -2.234 +1.59 +0.73", "Ga13 1.525 -2.764 -2.232 +1.59 +0.73", "Ga14 -0.065 0.037 -2.228 +1.61 +0.58", "N15 3.121 -1.808 -2.779 -1.61 +0.51", "N16 -0.068 -1.822 -2.799 -1.61 +0.44", "Ga17 4.707 0.934 0.459 +1.62 +0.70"]}, "references": {"Be_Ga(-1)": "One Be lies on a 4-fold site of Ga, with 4 N at 1.82 to 1.83 Å.", "Cd_Ga(-1)": "One Cd lies on a 4-fold site of Ga, with 4 N at 2.18 Å."}, "primitive_cell_Å": ["3.1839 0.0000 0.0000", "-1.5920 2.7574 0.0000", "0.0000 0.0000 5.1846"], "supercell_matrix": [[3, -1, 1], [-2, -3, 2], [1, -2, -2]], "nearest_image_Å": 12.6}, "run_times": ["r²SCAN relaxation in VASP, with core levels and a triplet's single point, 3 runs (156 to 157 atoms): 815 to 1,542 s each on 16 vCPUs (AMD EPYC, Intel Xeon).", "r²SCAN relaxation of the perfect cell in VASP, with core levels (156 atoms): 701 s on 16 vCPUs (AMD EPYC).", "r²SCAN single point in VASP, and its Bader charges in critic2, 4 runs (156 to 157 atoms): 556 to 648 s each on 16 vCPUs (AMD EPYC, Intel Xeon).", "r²SCAN single points without a core hole and with each, in VASP, from a semilocal warm-up, 4 runs (156 to 157 atoms): 727 to 2,095 s each on 16 vCPUs (AMD EPYC, Intel Xeon).", "HSE06 single point without a core hole, in VASP, from a semilocal warm-up, 4 runs (156 to 157 atoms): 2,176 to 3,015 s each on 16 vCPUs (AMD EPYC, Intel Xeon).", "HSE06 single point with a core hole, in VASP, from a semilocal warm-up, 6 runs (156 to 157 atoms): 1,786 to 4,526 s each on 16 vCPUs (AMD EPYC, Intel Xeon).", "PBEsol single points without a core hole and with each, in VASP, from a semilocal warm-up, 4 runs (156 to 157 atoms): 472 to 1,709 s each on 16 vCPUs (AMD EPYC, Intel Xeon).", "PBEsol single point without a core hole, in VASP, from a semilocal warm-up (156 atoms): 181 s on 16 vCPUs (Intel Xeon)."]}